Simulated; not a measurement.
{"formula": "BaCuAs", "space_group": "P6_3/mmc", "property": "Seebeck coefficient against doping and temperature", "of": {"carriers": "holes"}, "method": {"name": "Boltzmann equation at a constant relaxation time, on HSE06's bands with spin–orbit coupling, as our own script fitted them to its levels and r²SCAN's", "program": "The DFT code and BoltzTraP2 26.3.1", "known_error": "In our tests on five undoped semimetals at 300 K, it had the wrong sign in two, and missed the measured coefficients by 8 to 79 μV/K, while it gave another, Fe₂VAl, a false gap of about 1 eV. In later tests with the DFT code on ScAs and WSi₂, whose bands overlap by over 1 eV, it had the right signs, and missed their small coefficients by up to 7 μV/K. Our only test on a doped crystal whose bands overlap by over 0.1 eV in r²SCAN was Cu₃SbSe₄, which is really a semiconductor, and there it missed measured coefficients by up to 370 μV/K."}, "notes": ["BoltzTraP2 interpolated the bands from 117 k-points that symmetry leaves distinct, and misses further points near the edges by about 2 meV.", "The undoped values hang on the gap, and the coefficient above all on the assumption that electrons and holes have the same relaxation time.", "Each mass is that of one parabolic band with as many holes and the same conductivity or Seebeck coefficient. Those are of the holes alone, and count the undoped crystal's own among them.", "The values without an axis are for grains of all orientations side by side.", "While one sign of carrier conducts, the coefficient depends on how the relaxation time changes with energy, and not on its length. The second set of values has scattering in proportion to the density of states, which in doped crystals missed measurements by more, nearly always falling short, and sometimes had the wrong sign.", "Doping only moves the Fermi level in the static crystal's bands, which is crude at 10²¹ per cm³. Phonon drag and polarons are left out, and whether the crystal can be so doped or so heated isn't calculated."], "caution": "Some of these results are doubtful; see the notes after them.", "structure": {"cell": {"a": 4.315, "c": 9.19}, "sites": [["Ba", "2a", 0, 0, 0], ["Cu", "2c", "1/3", "2/3", 0.25], ["As", "2d", "1/3", "2/3", 0.75]], "relaxed_in": "r²SCAN+rVV10", "starting_structure": "a calculated one from the Materials Project"}, "values": {"net_doping_per_cm3": [1e+18, 1e+19, 1e+20, 1e+21], "seebeck_coefficient_microvolt_per_K": {"300 K": [151, 127, 67, null], "600 K": [40, 130, 118, null], "900 K": [33, 70, 146, null]}, "seebeck_coefficient_with_scattering_by_density_of_states_microvolt_per_K": {"300 K": [173, 54, 31, null], "600 K": [110, 101, 52, null], "900 K": [91, 93, 70, null]}, "seebeck_coefficient_by_axis_microvolt_per_K": {"a": {"300 K": [167, 126, 68, null], "600 K": [67, 145, 120, null], "900 K": [59, 93, 150, null]}, "c": {"300 K": [16, 143, 57, null], "600 K": [-112, 24, 102, null], "900 K": [-113, -72, 106, null]}}, "conductivity_over_relaxation_time_1e18_per_ohm_m_s": {"300 K": [0.26, 1.3, 9.4, null], "600 K": [1.3, 1.7, 9.2, null], "900 K": [3.5, 3.6, 9.1, null]}, "conductivity_over_relaxation_time_by_axis_1e18_per_ohm_m_s": {"a": {"300 K": [0.34, 1.7, 13, null], "600 K": [1.7, 2.2, 12, null], "900 K": [4.4, 4.7, 12, null]}, "c": {"300 K": [0.082, 0.36, 2.8, null], "600 K": [0.61, 0.62, 2.6, null], "900 K": [1.6, 1.5, 2.6, null]}}, "undoped_seebeck_coefficient_microvolt_per_K": {"300 K": 51, "600 K": 26, "900 K": 29}, "undoped_seebeck_coefficient_with_scattering_by_density_of_states_microvolt_per_K": {"300 K": 192, "600 K": 111, "900 K": 91}, "undoped_seebeck_coefficient_by_axis_microvolt_per_K": {"a": {"300 K": 85, "600 K": 54, "900 K": 55}, "c": {"300 K": -158, "600 K": -127, "900 K": -117}}, "undoped_conductivity_over_relaxation_time_1e18_per_ohm_m_s": {"300 K": 0.19, "600 K": 1.3, "900 K": 3.4}, "undoped_conductivity_over_relaxation_time_by_axis_1e18_per_ohm_m_s": {"a": {"300 K": 0.25, "600 K": 1.7, "900 K": 4.4}, "c": {"300 K": 0.081, "600 K": 0.62, "900 K": 1.6}}, "undoped_carriers_of_each_sign_per_cm3": {"300 K": 8.6e+17, "600 K": 7.6e+18, "900 K": 2.3e+19}, "fermi_level_below_the_valence_band_top_eV": {"300 K": [-0.01, 0.06, 0.23, null], "600 K": [0.0, 0.04, 0.21, null], "900 K": [0.02, 0.04, 0.18, null]}, "conductivity_mass_in_electron_masses": {"300 K": [0.19, 0.23, 0.3, null], "600 K": [0.26, 0.27, 0.31, null], "900 K": [0.3, 0.3, 0.33, null]}, "seebeck_mass_in_electron_masses": {"300 K": [0.2, 0.23, 0.5, null], "600 K": [0.32, 0.34, 0.48, null], "900 K": [0.42, 0.43, 0.49, null]}, "highest_power_factor_over_relaxation_time_1e10_W_per_m_K2_s": {"300 K": 4.2, "600 K": 13, "900 K": 23}, "doping_at_that_power_factor_per_cm3": {"300 K": 1e+20, "600 K": 1e+20, "900 K": 2e+20}, "seebeck_coefficient_at_that_power_factor_microvolt_per_K": {"300 K": 66, "600 K": 106, "900 K": 116}, "with_a_coefficient_of_at_least_100_microvolt_per_K": {"highest_power_factor_over_relaxation_time_1e10_W_per_m_K2_s": {"300 K": 2.7}, "doping_at_that_power_factor_per_cm3": {"300 K": 3e+19}, "seebeck_coefficient_at_that_power_factor_microvolt_per_K": {"300 K": 100}}, "gap_of_these_bands_eV": 0.1}, "ground_state": {"method": "r²SCAN+rVV10", "program": "dft", "energy_above_hull_meV_per_atom": 0, "magnetic_order": "none"}, "notes_on_the_results": {"notes": ["The bands are r²SCAN's, corrected by a fit to HSE06's own levels at 45 k-points. Near the edges the fit misses a point that is left out of it by about 7 meV, on average.", "The bands have a gap of 0.10 eV, against an overlap of 0.25 eV in r²SCAN with spin–orbit coupling. A narrow gap or an overlap can change much with the method, and these results with it. HSE06 was made self-consistent on a thin k-mesh, which can widen a narrow gap by about 0.05 eV.", "Within 0.3 eV of their top, the valence bands have maxima at Γ (one valley) and at Γ (one valley, 0.12 eV lower).", "If the real crystal has a gap, even HSE06 may leave it too narrow or closed, since the structure was relaxed without one, which can move the bonds that set it.", "The undoped crystal's own electrons and holes change the coefficient by 10 μV/K or more up to 10¹⁸ per cm³ at 300 K, up to 10¹⁹ at 600 K and up to 10²⁰ at 900 K, and the second set's often at heavier doping and lower temperature too. Those values hang on the gap, and on giving electrons and holes the same relaxation time.", "A null Seebeck coefficient at one doping is where the Fermi level would lie over 0.5 eV beyond the gap, which wasn't calculated.", "The highest power factor is sought among the dopings of 10¹⁷ to 10²¹ per cm³ that give the coefficient the carriers' own sign, and leave the Fermi level within 0.5 eV of the gap. At 300 K its coefficient is under 100 μV/K in size, so the carriers' own conduction of heat would leave a poor thermoelectric."]}, "run_times": {"this_property": ["r²SCAN single point, 2 runs (6 atoms): 6 s (81 k-points) and 19 s (864 k-points) on 4 vCPUs (AMD EPYC).", "r²SCAN single point with band energies, 2 runs (6 atoms, 405 k-points): 13 s (bands at 8 k-points) and 21 s (bands at 128 k-points) on 4 vCPUs (AMD EPYC).", "r²SCAN single point with band energies (6 atoms, 405 k-points, bands at 380 k-points): 12 s on 16 vCPUs (AMD EPYC).", "r²SCAN+SOC single point with band energies, 5 runs (6 atoms, 500 k-points): from 10 s (bands at 8 k-points) to 27 s (bands at 116 k-points) on 16 vCPUs (AMD EPYC), summing to 88 s.", "Gaussian-process model of a hybrid's correction to the bands, 3 runs: 1 s each on 4 vCPUs (Intel Xeon), summing to 3 s.", "HSE06+SOC single point with band energies, 2 runs (6 atoms, 32 k-points, light settings): 70 s (bands at 16 k-points) and 81 s (bands at 21 k-points) on 16 vCPUs (AMD EPYC).", "BoltzTraP2, band interpolation and Boltzmann transport (6 atoms, 6 bands, 117 irreducible k-points): 10 s on 4 vCPUs (Intel Xeon).", "BoltzTraP2, band interpolation and search for valleys (6 atoms, 6 bands, 117 irreducible k-points): 8 s on 4 vCPUs (Intel Xeon).", "Together these used 72 vCPU-minutes."]}}